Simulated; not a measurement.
{"formula": "MnRhGe", "space_group": "P6_3/mmc", "property": "Bader charges", "method": {"name": "r²SCAN, with Bader's analysis of the density", "program": "our DFT code", "known_error": "In our tests on over 100 crystals, our DFT code's and VASP's mean charges of an element differed by 0.01 e in the median, and by about 0.3 e at most, in perchlorates, where our DFT code's match a calculation with all the electrons."}, "notes": ["A Bader charge is not an oxidation state: in a salt it's usually smaller, and in an alloy it also counts how the atoms share the space.", "Our own script averages the atoms' charges, and gives any maximum of the density on a bond between two like atoms of a non-metal or metalloid to those atoms.", "Electrons between the atoms, as in an electride, count as an atom's unless the density has a maximum there.", "The remaining notes are on the crystal's structure and ground state.", "The crystal lies 69 meV per atom above another structure of this formula, a measured one (COD 1535989) in space group Ima2.", "r²SCAN can give a metal moments that are too large, or that the real one lacks, and can choose the wrong order.", "r²SCAN's large moments on Mn made several metals' volumes over 5% too large in our tests."], "structure": {"cell": {"a": 4.259, "c": 5.497}, "sites": [["Mn", "2a", 0, 0, 0], ["Rh", "2c", "1/3", "2/3", 0.25], ["Ge", "2d", "1/3", "2/3", 0.75]], "relaxed_in": "r²SCAN", "starting_structure": "a guess, made by putting other elements into a known structure and scaling its cell"}, "values": {"mean_charges_e": {"Mn": 0.83, "Rh": -0.84, "Ge": 0.02}, "mean_basin_volumes_Å3": {"Mn": 11.0, "Rh": 17.6, "Ge": 14.6}}, "ground_state": {"method": "r²SCAN", "program": "our DFT code", "energy_above_hull_meV_per_atom": 69, "magnetic_order": "ferromagnetic"}, "run_times": {"this_property": ["Our DFT code, r²SCAN single point with Bader charges (6 atoms, 1,440 k-points, spin-polarised): 36 s on 4 vCPUs (AMD EPYC)."]}}